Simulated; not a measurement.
{"subject": "Diffusion of one Cu adatom on Ru(0001) with Bi in a quarter of its top layer", "series": ["Adatoms on Ru(0001) with Bi in a quarter of its top layer, in which the adatom changes", "Cu adatoms on Ru(0001), with a solute in a quarter of its top layer, in which the solute changes"], "substrate": "The cell has Bi₄Ru₆₀ and one adatom, in 10.76 × 10.76 Å at 60°, and is 21.9 Å high. It was cut from the hcp crystal (a = 2.691 Å in PBEsol, and r²SCAN+rVV10's c/a of 1.577), with close-packed rows along x, and its lowest 32 atoms are held. The added element's arrangement is a chosen model, p(2×2), and wasn't compared with others, such as mixed, clustered or misfitted ones. The clean slab was relaxed in each semilocal method, also from one random shake, after which it distorted by up to 0.17 Å in RPBE (which lowers the cell by 0.04 eV). Each method keeps its own lowest structure, and the others' began from r²SCAN+rVV10's. No other reconstruction was tried, whatever the real face does.", "method": {"PBEsol": "Plane-wave PAW in the DFT code, with a cutoff of 420 eV (the middle of a smooth one), 3 × 3 k-points centred on Γ, Gaussian smearing of 0.15 eV extrapolated to zero, and a dipole correction. Sites and saddles were run without spin, unless a test of each found a lower magnetic state. Each site and saddle is converged to 0.03 eV/Å on DFT's own forces, and each saddle's DFT curvature along its path is negative or nearly zero, unless a doubt says otherwise. Forces had an SCF tolerance of 1e-6 eV an atom, which is looser than the default. Each energy had the default, and the program's search for lower electronic states. In a magnetic slab that search keeps the order of the slab's moments.", "r²SCAN+rVV10": "Converged in the same way at its own lattice constant (+0.2%), with a cutoff of 450 eV. Its points began at PBEsol's, and it had no search of its own for other sites or paths.", "RPBE": "Converged in the same way at its own lattice constant (+1.6%), with a cutoff of 420 eV. Its points began at PBEsol's, and it had no search of its own for other sites or paths.", "search": "The learned potential PET-MAD-S v1.6.0, corrected to this case's 32 PBEsol points, proposed the structures. From 9 unlike places it found 2 sites and traced 1 path between sites, and 5 exchanges with one surface atom, of which DFT followed the lowest if it came within about 0.6 eV of the hops. Every energy here is DFT's, but which sites a saddle joins, and the stability of each point in other directions, rest on that corrected potential.", "left_out": "The energies have no zero-point or thermal part, and no spin–orbit coupling. The cell is neutral, and the surface has no defects but those named."}, "known_errors": ["No measurement on a strained, capped, alloyed or partly covered metal was compared. Against 87 measured barriers on flat faces, mostly of metals, r²SCAN+rVV10's median error is 26% (0.08 eV), more often too high than too low, which misses our mark of 20%. Between cases that share an adatom or a substrate and differ by over 0.1 eV, it has the right order in 169 of 186 pairs, with a mean error of 47% of the mean difference. The measurements have errors too, and those of different laboratories sometimes differ severalfold. On the 67 that all three have, the median errors are 25% in r²SCAN+rVV10, 26% in PBEsol and 19% in RPBE.", "Against 26 measured adsorption energies of metal atoms, nearly all on metals, r²SCAN+rVV10's median error is 26% (0.53 eV; always guessing the measured median gives 15%), and it binds too strongly in 21. That misses our mark of 10%.", "A harder search from other starts, begun on another potential, was made for 24 random cases of this sort. It changed none of 31 barriers by over 0.03 eV, and 2 more had a value in only one of the searches. Rearranged structures are only met by chance, and it met one over 0.1 eV below the usual search's lowest in 1 of those cases. In one its lowest site was 1.6 eV (20%) higher.", "In 15 random cases on flat metals, two more layers with a finer k-mesh and more vacuum changed barriers by a mean of 0.01 eV (2% of their mean size) and at most 0.03 eV, and adsorption energies by a mean of 0.04 eV (1% or less of their mean size) and at most 0.14 eV. In 1 case the larger cell gave no barrier. In one more the two cells' lowest sites were unlike structures, 2.8 eV apart.", "In 11 random cases on flat metals, a wider cell changed barriers by a mean of 0.01 eV (3% of their mean size) and at most 0.07 eV, and adsorption energies by a mean of 0.04 eV (1% of their mean size) and at most 0.11 eV. In one more the two cells' lowest sites were unlike structures, 1.1 eV apart."], "meanings": "An adsorption energy is from the clean slab and the free atom, and is negative where the atom binds. A barrier for hopping is the highest saddle on the lowest route that was found from the adatom's lowest site to a copy of it, less that site's energy. A structure counts as rearranged, and not as a site, if an atom of the slab has left its place, or if the adatom lies over 2 Å below where it would touch the slab from above (by covalent radii). In an exchange the adatom takes a surface atom's place, and that atom becomes the adatom. Its barrier also counts from the lowest site.", "doubts": ["Some of these results are doubtful; see the notes after them."], "energies_eV": {"barrier for hopping, in the easiest direction": {"PBEsol": 0.663, "r²SCAN+rVV10": 0.655, "RPBE": 0.551}, "barrier for exchange with a surface atom": {"PBEsol": 0.814, "r²SCAN+rVV10": 0.703, "RPBE": 0.641}, "adsorption energy": {"PBEsol": -3.311, "r²SCAN+rVV10": -3.242, "RPBE": -2.447}, "energy after an exchange, from the adatom's lowest site": {"PBEsol": -1.007}}, "agreement_between_methods": ["The barrier for hopping spans 0.112 eV among these 3 methods, or 18% of their mean size.", "The adsorption energy spans 0.864 eV among these 3 methods, or 29% of their mean size.", "Of the easiest hop and exchange, the easiest hop is lower in PBEsol, r²SCAN+rVV10 and RPBE.", "They agree on the sign of each energy that more than one of them gives."], "rates_per_second": {"about": "At 25, 100, 250 and 400 °C, for crossing one copy of that saddle from the site that its barrier counts from, by transition-state theory with no tunnelling or recrossing. Every method takes PBEsol's prefactors, which treat the adatom alone, on a held slab, as a quantum harmonic oscillator. The prefactors haven't been checked against measurements, and an error of 0.1 eV in a barrier changes a rate 49-fold at 25 °C and 5.6-fold at 400 °C.", "hopping, in the easiest direction": {"prefactor": "4.4e12, 4.4e12, 4.4e12, 4.4e12 (from vibrations of 2.8, 2.8 and 5.6 THz at the site, and 1.7 and 5.9 THz across the saddle)", "PBEsol": "2.7e1, 4.9e3, 1.8e6, 4.7e7", "r²SCAN+rVV10": "3.7e1, 6.2e3, 2.1e6, 5.4e7", "RPBE": "2.1e3, 1.6e5, 2.2e7, 3.3e8", "fastest_over_slowest": "78, 33, 12, 6.9"}, "exchange with a surface atom": {"prefactor": "4.4e12, 4.4e12, 4.4e12, 4.4e12 (assumed to be that for hopping in the easiest direction, so these rates may be tenfold off or more)", "PBEsol": "7.7e-2, 4.4e1, 6.3e4, 3.5e6", "r²SCAN+rVV10": "5.8e0, 1.4e3, 7.4e5, 2.4e7", "RPBE": "6.4e1, 9.7e3, 2.9e6, 6.9e7", "fastest_over_slowest": "8.4e2, 2.2e2, 46, 20"}}, "routes_in_PBEsol": {"barrier for hopping, in the easiest direction": "Routes of this height span the whole plane. On the corrected potential one of them has 2 moves, of 3.1 and 3.1 Å, and advances by (5.4, 0.0) Å.", "barrier for exchange with a surface atom": "On the corrected potential the Bi atom that is pushed out ends 5.9 Å from where the adatom was."}, "sites_and_saddles_in_PBEsol": {"lowest site": {"place": "an hcp hollow (above an atom of the second layer)", "nearest_neighbours_A": "3 Ru at 2.52", "height_over_the_clean_slab's_outermost_atom_A": 0.97, "most_displaced_atom_of_the_slab": "Bi, by 0.07 Å", "adatom's_Bader_charge_e": -0.02, "adatom's_Hirshfeld_moment_muB": 0.0, "change_in_the_work_function_eV": -0.14, "atoms_around_the_adatom_A": "Cu 0.00 0.00 0.00; Ru 1.37 -0.80 -1.96; Ru -0.01 1.59 -1.95; Ru -1.38 -0.79 -1.95; Bi 2.68 1.55 -0.90; Bi -0.01 -3.11 -0.91; Bi -2.70 1.55 -0.92; Ru -0.01 0.00 -3.99"}, "saddle of the hop": {"energy_over_the_lowest_site_eV": 0.663, "place": "the site atop an atom", "nearest_neighbours_A": "1 Ru at 2.34", "height_over_the_clean_slab's_outermost_atom_A": 1.25, "most_displaced_atom_of_the_slab": "Bi, by 0.16 Å", "adatom's_Bader_charge_e": 0.01, "adatom's_Hirshfeld_moment_muB": 0.0, "change_in_the_work_function_eV": -0.21, "adatom's_rough_share_of_the_motion_along_the_path": 0.98, "atoms_around_the_adatom_A": "Cu 0.00 0.00 0.00; Ru 0.03 -0.02 -2.34; Bi -1.46 -2.27 -1.13; Bi 1.24 2.40 -1.13; Ru 2.67 0.10 -2.20; Ru 1.25 -2.36 -2.20; Ru -1.40 2.30 -2.21; Ru -2.69 0.06 -2.21"}, "saddle of the exchange": {"energy_over_the_lowest_site_eV": 0.814, "nearest_neighbours_A": "1 Ru at 2.44, 1 Ru at 2.45, 1 Bi at 2.50", "height_over_the_clean_slab's_outermost_atom_A": 0.75, "most_displaced_atom_of_the_slab": "Bi, by 1.53 Å, with its neighbours 1 Cu at 2.50, 2 Ru at 2.67 Å", "adatom's_Bader_charge_e": -0.02, "adatom's_Hirshfeld_moment_muB": 0.0, "change_in_the_work_function_eV": -0.04, "adatom's_rough_share_of_the_motion_along_the_path": 0.58, "atoms_around_the_adatom_A": "Cu 0.00 0.00 0.00; Ru -1.30 1.04 -1.78; Ru 1.33 1.03 -1.78; Bi 0.02 -2.49 0.15; Ru -2.45 -1.22 -1.74; Ru 2.49 -1.22 -1.74; Ru 0.01 3.44 -1.76; Ru -1.29 -0.50 -3.81; Ru 1.32 -0.50 -3.81"}, "end of the exchange": {"energy_over_the_lowest_site_eV": -1.007, "nearest_neighbours_A": "4 Ru at 2.61, 2 Ru at 2.66, 2 Ru at 2.68, 1 Ru at 2.69", "height_over_the_clean_slab's_outermost_atom_A": -0.86, "most_displaced_atom_of_the_slab": "Bi, by 3.09 Å, with its neighbours 2 Ru at 2.70, 1 Ru at 2.88 Å", "place": "in the place of the atom that it pushed out", "adatom's_Bader_charge_e": 0.05, "adatom's_Hirshfeld_moment_muB": 0.0, "change_in_the_work_function_eV": 0.11, "atoms_around_the_adatom_A": "Cu 0.00 0.00 0.00; Ru 1.32 -2.24 -0.12; Ru -1.32 -2.24 -0.12; Ru -1.29 2.26 -0.13; Ru 1.29 2.27 -0.13; Ru 2.66 0.02 -0.13; Ru -2.66 0.02 -0.13; Ru 1.33 0.78 -2.20; Ru -1.33 0.78 -2.20; Ru 0.00 -1.53 -2.22; Bi 0.00 -2.80 2.16; Ru 0.00 3.11 -2.19; Ru 2.70 -1.53 -2.20; Ru -2.70 -1.53 -2.20"}, "other site 1": {"energy_over_the_lowest_site_eV": 0.006, "place": "an fcc hollow (above no atom of the second layer)", "nearest_neighbours_A": "2 Ru at 2.52, 1 Ru at 2.53", "height_over_the_clean_slab's_outermost_atom_A": 0.99, "most_displaced_atom_of_the_slab": "Bi, by 0.20 Å", "adatom's_Bader_charge_e": -0.03, "adatom's_Hirshfeld_moment_muB": 0.0, "change_in_the_work_function_eV": -0.14, "atoms_around_the_adatom_A": "Cu 0.00 0.00 0.00; Ru 1.42 0.73 -1.95; Ru -1.42 0.73 -1.95; Ru 0.00 -1.57 -1.98; Bi 0.00 2.96 -0.84; Bi 2.69 -1.69 -0.93; Bi -2.69 -1.69 -0.94"}}, "clean_surface": {"work_function_eV": {"PBEsol": 4.17, "r²SCAN+rVV10": 4.18, "RPBE": 3.93}, "largest_Hirshfeld_moment_of_an_atom_muB": {"PBEsol": 0.0, "r²SCAN+rVV10": 0.61, "RPBE": 0.0}}, "free_atom": {"moment_muB": {"PBEsol": 1.0, "r²SCAN+rVV10": 1.0, "RPBE": 1.0}}, "notes_on_the_results": {"doubts": ["The clean slab is magnetic in r²SCAN+rVV10 (up to 0.61 μB on an atom), but not in PBEsol and RPBE. That magnetism may be an error of the functional, which its values then carry.", "The clean slab takes another structure in RPBE than in r²SCAN+rVV10, so their values are for unlike surfaces."]}, "run_times": ["r²SCAN+rVV10 relaxation of a bulk metal in the DFT code (2 atoms): 12 s on 8 vCPUs (AMD EPYC).", "r²SCAN+rVV10 relaxation of a clean slab (64 atoms): 965 s on 16 vCPUs (AMD EPYC).", "PBEsol relaxation of a bulk metal in the DFT code (2 atoms): 8 s on 8 vCPUs (AMD EPYC).", "PBEsol relaxation of a clean slab, 2 runs (64 atoms): 52 to 246 s each on 16 vCPUs (AMD EPYC).", "search for sites and paths on the learned potential PET-MAD-S v1.6.0 (65 atoms): 267 s on 8 vCPUs (AMD EPYC).", "PBEsol single points that steer the search in the DFT code, 4 runs (65 atoms): 70 to 100 s each on 16 vCPUs (AMD EPYC, AMD EPYC 9755).", "search for sites and paths on the learned potential PET-MAD-S v1.6.0, corrected to the DFT points so far, 5 runs (65 atoms): 369 to 566 s each on 8 vCPUs (AMD EPYC).", "PBEsol points that settle a minimum, and its search for lower states, in the DFT code, 4 runs (65 atoms): 209 to 305 s each on 16 vCPUs (AMD EPYC, Intel Xeon).", "PBEsol points that settle a saddle, and its search for lower states, in the DFT code, 3 runs (65 atoms): 284 to 556 s each on 16 vCPUs (AMD EPYC, Intel Xeon).", "PBEsol single point of a clean slab, with the search for lower states, in the DFT code (64 atoms): 277 s on 16 vCPUs (AMD EPYC).", "PBEsol states of a free atom in the DFT code (1 atoms): 11 s on 8 vCPUs (AMD EPYC).", "PBEsol single points for the adatom's vibrations in the DFT code, 2 runs (65 atoms): 105 to 120 s each on 16 vCPUs (AMD EPYC).", "r²SCAN+rVV10 single point of a clean slab, with the search for lower states, in the DFT code (64 atoms): 495 s on 16 vCPUs (AMD EPYC).", "r²SCAN+rVV10 states of a free atom in the DFT code (1 atoms): 31 s on 8 vCPUs (AMD EPYC).", "r²SCAN+rVV10 points that settle a minimum, and its search for lower states, in the DFT code, 2 runs (65 atoms): 353 to 384 s each on 16 vCPUs (AMD EPYC).", "r²SCAN+rVV10 points that settle a saddle, and its search for lower states, in the DFT code, 2 runs (65 atoms): 1,278 to 1,842 s each on 16 vCPUs (Intel Xeon).", "RPBE relaxation of a bulk metal in the DFT code (2 atoms): 8 s on 8 vCPUs (AMD EPYC).", "RPBE relaxation of a clean slab, 2 runs (64 atoms): 58 to 502 s each on 16 vCPUs (AMD EPYC).", "RPBE single point of a clean slab, with the search for lower states, in the DFT code (64 atoms): 325 s on 16 vCPUs (AMD EPYC).", "RPBE states of a free atom in the DFT code (1 atoms): 11 s on 8 vCPUs (AMD EPYC).", "RPBE points that settle a minimum, and its search for lower states, in the DFT code, 2 runs (65 atoms): 288 to 295 s each on 16 vCPUs (AMD EPYC).", "RPBE points that settle a saddle, and its search for lower states, in the DFT code, 2 runs (65 atoms): 289 to 712 s each on 16 vCPUs (AMD EPYC, Intel Xeon Platinum 8488C)."]}